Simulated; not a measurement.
{"formula": "CsO3", "space_group": "P2_1/c", "property": "magnetic ground state among collinear orders", "method": {"name": "r²SCAN", "program": "dft", "known_error": "On insulators without a U in our tests, it told rightly whether a magnet has a net moment or is an antiferromagnet in 124 of 135, missed measured ordered moments by 0.4 μB on average, and gave an order to 9 of 22 that really have none. Its competing phases and elements may have used one too. Put on one zero, their energies agreed within 0.13 meV per atom in nine of ten, but about one magnetic run in fifty ended in another state."}, "notes": ["The moments are spins alone, and a site's is that within a sphere whose radius is about 0.4 of its atom's shortest bond.", "A label such as O1 counts that element's sites, in the structure's order."], "caution": "Some of these results are doubtful; see the notes after them.", "values": {"magnetic_order": "antiferromagnetic", "kind_of_order_is_decided_in_this_method": false, "net_moment_μB_per_formula_unit": 0.0, "site_moments_μB": {"O1": [0.19, -0.19], "O2": [0.29, -0.29], "O3": [0.19, -0.19]}, "list_of_orders": [{"order": "the ground state's order (spins opposed in all of the O1–O2 pairs at 3.01 Å, all of the O2–O3 pairs at 3.26 Å and none at 3.84 Å)", "energy_meV_per_magnetic_atom": -0.2}, {"order": "spins opposed in all of the O1–O2 pairs at 3.01 Å, all of the O2–O3 pairs at 3.26 Å and all at 3.84 Å", "energy_meV_per_magnetic_atom": -0.2}, {"order": "spins opposed in half of the O1–O2 pairs at 3.01 Å, half of the O2–O3 pairs at 3.26 Å and none at 3.84 Å", "energy_meV_per_magnetic_atom": -0.2}, {"order": "parallel spins", "energy_meV_per_magnetic_atom": 0}]}, "structure": {"cell": {"a": 6.687, "b": 6.301, "c": 9.037, "beta": 120.76}, "sites": [["Cs", "4e", 0.2394, 0.2422, 0.087], ["O", "4e", 0.0884, 0.5711, 0.7892], ["O", "4e", 0.258, 0.7158, 0.8713], ["O", "4e", 0.3198, 0.7458, 0.0372]], "relaxed_in": "r²SCAN", "starting_structure": "a calculated one from the Materials Project"}, "ground_state": {"method": "r²SCAN", "program": "dft", "energy_above_hull_meV_per_atom": 52}, "notes_on_the_results": {"notes": ["By their coarse meshes of k-points, the list's energies can be several meV off.", "The magnetic order is undecided, since the lowest states are too close to rank with confidence. One of them has a net moment of 0.5 μB per formula unit, and the values are for another. Spins are parallel out to 2.25 Å, and opposed in all of the O1–O2 pairs at 3.01 Å and in all of the O2–O3 pairs at 3.26 Å.", "This is the lowest state found from 15 collinear starts. The list's distances and energies, per O, are from rougher runs with fewer k-points, on the structure relaxed from parallel spins. With the full k-points, and relaxed only where that promised a gain, this state lies 0.2 meV per O below parallel spins. Relaxing this order promised next to no gain, so its structure is the one to which the parallel start relaxed. The gap depends on the order: in r²SCAN and on the same k-points, another state, with a net moment of 0.5 μB per formula unit, has a gap that is 0.08 eV narrower. In the rougher runs, an opposed order at −0.2 meV per O has a gap in r²SCAN that is 0.17 eV wider than parallel spins'. The list leaves out further states, from −0.1 up.", "Where a spin is spread over several atoms, as here, the gap in r²SCAN was typically about half of HSE06's in our tests."]}}